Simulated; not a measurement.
{"formula": "Sr2HoMoO6", "space_group": "P2_1/c", "property": "orbital make-up of the electronic states", "method": {"name": "r²SCAN+U (U = 2.7 eV on Mo), with Löwdin's projections of the states", "program": "our DFT code", "known_error": "In our tests on eleven compounds of Cr to Ni, VASP's U, which acts on other orbitals than our DFT code's, gave the d states 1 to 9 points more of the valence edge, in one made the lowest empty state another band's, and moved the d states' centre up by up to 0.4 eV and the anion's p down by up to 0.6 in the five where those were compared, while another choice of orbitals often changes a share by 10 to 60% of itself."}, "notes": ["Our DFT code projects the states on free atoms' orbitals, made orthogonal by Löwdin's method, and our own script averages over energy, so counts and shares are approximate.", "A shell's centre is the mean energy of the middle 80% of its filled states, over all its element's atoms, and its marks are the means around their 10% and 90% points. Its count includes its share of the bonds, so a formally empty shell has one too.", "What a shell has below the lowest energy that is counted, as in the 2s bands of N, O and F, is left out, so its count can be short.", "Energies are from the valence-band top, and states are counted down to −12 eV. A shell may have gaps between its marks, so its centre is a mean and needn't be a level. Weight in a distant band can pull a mark far out, and the centre too.", "The U lowers the filled states of the shell that it acts on and raises the empty ones, so these figures depend on its size.", "The shares of the highest filled and the lowest empty state are means over any states that are degenerate with them. Those within 0.3 eV can differ, since a flatter band nearby can outweigh that state.", "The rest of the states lies in shells that aren't named, such as most elements' outer s, or in no orbital, as between the atoms. Most metals' empty p shells aren't projected on, so their neighbours' counts and shares take in part of that weight.", "The empty d shell of Sr is projected on for the shares, and not for the counts.", "The d shells of Sr and Ho are wide enough to take in part of the neighbours' states, so their weight in the filled states can be too high.", "The remaining notes are on the crystal's structure and ground state.", "Ho is calculated as trivalent, with its 4f electrons held in the core, so their moment and levels are left out. Its PAW file is pslibrary's, regenerated with an added f projector that was set by agreement with VASP.", "The gap in r²SCAN+U may be too narrow, but a U on Mo or W can also open a gap in a crystal that is really a metal.", "r²SCAN+U can choose the wrong magnetic order, or give one to a crystal that really has none.", "A U can give moments to a compound with one d electron that really has none, as it does the metal SrVO₃, and VO₂, whose ions really pair."], "caution": "The crystal's structure or ground state is in some doubt; see the notes after the results.", "values": {"filled_shells": {"Ho 5d": {"electrons_per_atom": 1.3, "centre_eV": -4.02, "lower_mark_eV": -5.7, "upper_mark_eV": -2.4}, "Mo 4d": {"electrons_per_atom": 3.5, "centre_eV": -4.93, "lower_mark_eV": -6.0, "upper_mark_eV": -0.9}, "O 2p": {"electrons_per_atom": 5.0, "centre_eV": -3.45, "lower_mark_eV": -5.5, "upper_mark_eV": -2.1}}, "shares_within_0.3_eV_of_the_valence_band_top_percent": {"Mo 4d": 48, "O 2p": 42, "Ho 5d": 3, "Sr 4d": 3, "the rest": 4}, "shares_within_0.3_eV_of_the_conduction_band_bottom_percent": {"Mo 4d": 66, "O 2p": 18, "Ho 5d": 10, "Sr 4d": 4, "the rest": 3}, "shares_of_the_highest_filled_state_percent": {"Mo 4d": 47, "O 2p": 45, "Sr 4d": 4, "the rest": 3}, "shares_of_the_lowest_empty_state_percent": {"Mo 4d": 70, "Ho 5d": 12, "O 2p": 12, "Sr 4d": 4, "the rest": 2}, "other_spins_edge_below_the_valence_band_top_eV": 1.82, "other_spins_edge_above_the_conduction_band_bottom_eV": 0.51, "top_and_bottom_have_opposite_spins": false}, "structure": {"cell": {"a": 5.764, "b": 5.803, "c": 10.098, "beta": 125.07}, "sites": [["Sr", "4e", 0.2524, 0.0351, 0.7476], ["Ho", "2a", 0, 0, 0], ["Mo", "2d", 0.5, 0, 0.5], ["O", "4e", 0.1906, 0.0194, 0.262], ["O", "4e", 0.2578, 0.6962, 0.0379], ["O", "4e", 0.3502, 0.2297, 0.0373]], "relaxed_in": "r²SCAN+U (U = 2.7 eV on Mo)", "starting_structure": "a calculated one from the Open Quantum Materials Database"}, "ground_state": {"method": "r²SCAN+U", "program": "our DFT code", "energy_above_hull_meV_per_atom": 0, "magnetic_order_without_4f_moments": "ferromagnetic"}, "notes_on_the_results": {"notes": ["The remaining notes are on the crystal's structure and ground state.", "The electrons with a U may settle in several states, and this is the lowest that a search found in this cell."]}, "run_times": {"this_property": ["Our DFT code, r²SCAN+U single point with density of states, 2 runs (20 atoms, 75 k-points, 700-point k-mesh for the density of states, spin-polarised): 87 to 96 s each on 16 vCPUs (AMD EPYC).", "Of these, the runs added for the analysis of the shells (methods run: r²SCAN+U) used 26 vCPU-minutes.", "Of these, the runs added for the analysis of the band edges (methods run: r²SCAN+U) used 23 vCPU-minutes.", "A calculation may also rest on runs that weren't added for it."]}}